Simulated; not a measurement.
{"formula": "CrSi2", "space_group": "P6_222", "property": "relaxed structure and ground state", "method": {"name": "r²SCAN+D3", "program": "dft", "in_general": "The crystal is relaxed with density functional theory in a plane-wave PAW code, using r²SCAN+D3, with spin. That is r²SCAN, a meta-GGA functional, with the D3(BJ) correction for dispersion forces. DFT starts from a learned potential's guess (PET-MAD or PET-OMat) where that lies near the starting structure, and from the starting structure too where the guess goes far. A few collinear magnetic orders are tried wherever a moment survives, and the relaxation keeps the starting symmetry unless such an order lowers it. All this is at 0 K, for perfectly ordered crystals, without zero-point energy, spin–orbit coupling or a Hubbard U. D3 adds an attraction between pairs of atoms, whose strength goes by their elements and their numbers of neighbours. It is used with Becke–Johnson damping and without its three-body term. D4 has one, but its pair terms differ too, since they depend on charges and have other fitted numbers. In the binding between layers, chains or molecules, that difference outweighed the triples in about half of 38 crystals that we compared. For some elements the pairs' strength can change abruptly with the number of neighbours, which put steps of up to 75 meV per atom in the energies of their measured crystals as we scaled the cells. Such steps turned up with Cr, Mn, Fe, Co, Ni, Ge, Mo, Tc, Ru, Pd, In, Sn, W, Re, Tl and Pb, though seldom with some of them.", "caveats": ["r²SCAN puts the magnetic metals Cr, Fe and Co too low in energy beside many of their compounds, so one that has been made can seem unstable, most of all where that element is among its competing phases. In our tests, the formation energies of CoSb, Co₂P, Zr₂Co, HfCo₂, FeGe, FeSi and Cr₃Si lay about 0.1 to 0.2 eV per atom above measured ones, but those of Pt's alloys with Cr or Fe (CrPt₃, FePt, FePt₃ and Fe₃Pt) lay about as far below."]}, "notes": ["r²SCAN puts the magnetic metals Cr, Fe and Co too low in energy beside many of their compounds, so one that has been made can seem unstable, most of all where that element is among its competing phases. In our tests, the formation energies of CoSb, Co₂P, Zr₂Co, HfCo₂, FeGe, FeSi and Cr₃Si lay about 0.1 to 0.2 eV per atom above measured ones, but those of Pt's alloys with Cr or Fe (CrPt₃, FePt, FePt₃ and Fe₃Pt) lay about as far below.", "The dispersion term of r²SCAN+D3 can change abruptly with an atom's number of neighbours. As we scaled measured crystals' cells, this put steps of up to 53 meV per atom in the energies of some with Cr. We didn't check this crystal or its elements' references for such a step. One could make its cell and energy wrong."], "values": {"volume_Å3_per_atom": 11.39, "density_g_per_cm3": 5.25, "formation_energy_eV_per_atom": -0.327, "band_gap_eV": 0.58, "least_direct_gap_eV": 0.81, "magnetic_order": "none"}, "structure": {"cell": {"a": 4.341, "c": 6.283}, "sites": [["Cr", "3c", 0.5, 0, 0], ["Si", "6i", 0.1662, 0.3324, 0]], "relaxed_in": "r²SCAN+D3", "starting_structure": "a measured one from the Crystallography Open Database", "before_relaxation": {"space_group": "P6_222", "cell": {"a": 4.422, "c": 6.351}, "sites": [["Cr", "3c", 0.5, 0, 0], ["Si", "6i", 0.1667, 0.3334, 0]]}}, "measured": ["Measured at an unlisted temperature: a = 4.422 Å and c = 6.351 Å (Arkiv foer Kemi, Mineralogi och Geologi, A 11, 1, 1934; COD 1010033). Cells that old were often given in kX units, and so may be 0.2% too short. The relaxed volume is 4.7% smaller. In the measured cell, the relaxed fractional coordinates put every atom within 0.01 Å of its measured place."], "notes_on_the_results": {"notes": ["Relaxed CrSi₂: space group P6_222, 9 atoms in the primitive cell, 11.39 Å³ per atom, 5.25 g/cm³", "Neighbours: Cr has 10 Si (4 at 2.44, 4 at 2.50 and 2 at 2.51 Å) and 4 Cr at 3.02 Å. Si has 5 Si (2 at 2.44, 1 at 2.50 and 2 at 2.51 Å) and 5 Cr (2 at 2.44, 2 at 2.50 and 1 at 2.51 Å).", "Formation energy: −0.327 eV per atom, from antiferromagnetic bcc Cr (space group Im-3m) and Si (space group Fd-3m).", "Magnetism: no moments survive from a start with parallel spins.", "Band gap (r²SCAN+D3): 0.58 eV, indirect, from L to M. The least direct gap is 0.81 eV, at L."]}, "run_times": {"this_calculation": ["r²SCAN+D3 single point, 3 runs (9 atoms): from 7 s (108 k-points, spin-polarised) to 11 s (486 k-points) on 4 vCPUs (AMD EPYC), summing to 28 s.", "r²SCAN+D3 relaxation (9 atoms, 245 k-points, 6 steps): 7 s on 4 vCPUs (AMD EPYC).", "r²SCAN+D3 single point with band energies, 3 runs (9 atoms, 245 k-points): from 4 s (bands at 9 k-points) to 10 s (bands at 111 k-points) on 4 vCPUs (AMD EPYC), summing to 19 s.", "s-dftd3, D3 dispersion energies at several volumes (9 atoms): 1 s on 4 vCPUs (Intel Xeon).", "Together these used 3.7 vCPU-minutes."]}}